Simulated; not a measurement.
{"formula": "CdZn4Se4S", "space_group": "Imm2", "property": "point defect", "of": {"defect": "Zn vacancy", "site": ["Zn", "4d", 0, 0.203, 0.0213]}, "method": {"name": "HSE06 supercell at one k-point, with the atoms held where r²SCAN left them after a search in PBEsol, and corrected for its size", "program": "VASP 6.6.1, with our DFT code for the band gap and the permittivities, and pydefect 0.10.1 for the correction", "known_error": "This sort of defect wasn't checked systematically, but donors' levels deeper than 0.1 eV were 0.3 eV from measured ones on average, and anion vacancies' 0.5 eV; it binds localised holes less deeply than our study in r²SCAN, by up to 2 eV in the widest gaps."}, "notes": ["At a charge of 0 or above, the vacancy's holes can bond the anions around it in many ways. So further starting structures brought those anions together, or moved one towards the empty site. The most promising new structures, if any, were also relaxed in r²SCAN, and count where it finds them clearly lower. A still lower one isn't ruled out.", "The remaining notes are on the crystal's structure and ground state.", "The gap in r²SCAN is typically 20 to 30% too narrow, by our tests."], "caution": "Some of these results are doubtful; see the notes after them.", "structure": {"cell": {"a": 4.03, "b": 20.11, "c": 5.722}, "sites": [["Cd", "2a", 0, 0, 0], ["Zn", "4d", 0, 0.203, 0.0213], ["Zn", "4d", 0, 0.4007, 0.0198], ["Se", "4d", 0, 0.105, 0.2758], ["Se", "4d", 0, 0.3016, 0.2743], ["S", "2b", 0, 0.5, 0.2309]], "relaxed_in": "r²SCAN", "starting_structure": "a calculated one from the Materials Project"}, "values": {"host_band_gap_eV": 2.3, "stable_charges": [2, 0, -1, -2], "further_charges_may_be_stable": true, "transition_levels": [{"charges": "+2/0", "above_valence_band_eV": 0.43, "below_conduction_band_eV": 1.87}, {"charges": "0/-1", "above_valence_band_eV": 0.8, "below_conduction_band_eV": 1.5}, {"charges": "-1/-2", "above_valence_band_eV": 0.83, "below_conduction_band_eV": 1.47}]}, "ground_state": {"method": "r²SCAN", "program": "our DFT code", "energy_above_hull_meV_per_atom": 13, "magnetic_order": "none"}, "notes_on_the_results": {"notes": ["Charges from +4 to −2 were calculated, in a supercell of 50 atoms whose images lie 9.9 Å apart. There, at one mean-value k-point, away from Γ, VASP relaxed 40 defect structures with PBEsol, and then, with r²SCAN, the best at each charge that the defect held. A relaxation stops, often at its first step in the second functional, once it is predicted to gain under 4 meV more in the first or 8 meV in the second, and that gain is counted. One that runs out of steps may have up to 50 meV left. The size correction (after Kumagai and Oba) uses a static permittivity of 9.5. Of two sites it is on the one that is lowest at a charge of −2, by 0.02 eV in PBEsol. Its other charges were started only there, and on another site its levels may differ.", "VASP then ran HSE06 on five of the defect's structures and on the perfect cell, with the atoms held. Those are the states that were stable in r²SCAN or might become so, and the hybrid hasn't tested any other charge. The valence-band top is the perfect cell's highest level, moved by r²SCAN's step from its k-point to the true top, and the gap of 2.3 eV is HSE06's by our DFT code.", "As the Fermi level rises through the gap, the defect's charge goes from +2 to 0, then −1, then −2. (+2/0) lies 0.43 eV above the valence-band top and 1.87 eV below the conduction-band bottom. It takes more than one electron at once, and there the charge +1 lies at most 0.43 eV higher (which is what a free hole adds to the charge of 0), so the size of any negative U isn't known. (0/−1) lies 0.80 eV above the valence-band top and 1.50 eV below the conduction-band bottom. (−1/−2) lies 0.83 eV above the valence-band top and 1.47 eV below the conduction-band bottom.", "Counting from the valence-band top, the study from r²SCAN's energies, in the same gap, has (+2/−1) unsettled at 0.35 eV; (−1/−2) at 1.07 eV. That study's energy at a charge of −1 isn't plain r²SCAN's, whose self-interaction tends to spread a carrier. The trapped hole's energy is taken from its orbital, as calculated in the same structure without that carrier.", "At a charge of −2, its 4 nearest Se (at first 2.46 Å away) move about 0.1 Å inwards. At a charge of −1, with one unpaired electron and 62% of the atoms' spin on one Se, its 4 nearest Se (at first 2.46 Å away) move by up to 0.2 Å outwards and 0.2 Å inwards. At a charge of 0, one Se atom nearby moves 1.0 Å towards the site, and then has 1 Se at 2.44 Å and 2 Zn at 2.50 Å, while one other Se atom moves 0.6 Å. At a charge of +2, one Se atom nearby moves 3.0 Å, into the empty site, and then has 3 Se at 2.51 to 2.62 Å.", "With self-interaction taken out, the study in r²SCAN traps a hole 1.07 eV from the valence-band top, at a charge of −1. Methods can differ by half an eV or more on such a carrier, even on one structure.", "At a charge of +2 it has in effect become Se on Zn's site beside a vacancy of Se. No barrier to that change was calculated, so a plain vacancy may persist, with other levels. Only the nearest neighbours are listed, so longer bonds may be left out.", "The charge −1 is stable by only 0.01 eV, which is within this method's error, so it may not be stable at all."]}, "run_times": {"this_property": ["Our DFT code, r²SCAN single point (10 atoms, 40 k-points): 6 s on 4 vCPUs (AMD EPYC 9R45).", "Our DFT code, HSE06 single point (10 atoms, 48 k-points): 54 s on 16 vCPUs (Intel Xeon).", "Our DFT code, r²SCAN single point with band energies (10 atoms, 100 k-points, bands at 4 k-points): 33 s on 4 vCPUs (Intel Xeon Platinum 8259CL).", "Our DFT code, r²SCAN DFPT Γ-point phonons, permittivity and Born charges with their ground state (10 atoms, 60 k-points, 405-point k-mesh for the density and further k-points of its own for the field's response): 6.5 min on 4 vCPUs (Intel Xeon 6975P-C).", "pydefect, finite-size charge corrections, 47 runs: 2 to 5 s each on 4 vCPUs (AMD EPYC), summing to 2.0 min.", "Its runs, timed or not, include those on the perfect crystal, and the semilocal search for the defect's structures."]}}